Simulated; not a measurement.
{"reaction": "[TiO(OH)₄]²⁻ + C₃H₆O₃ ⇌ [TiO(C₃H₄O₃)(OH)₂]²⁻ + 2 H₂O", "what": "Exchange of hydroxide, oxide or water for C₃H₆O₃, to give Ti(IV) with 1 × L-lactate, at a net charge of −2", "ligand": {"name": "L-lactate", "as_a_neutral_molecule": "C₃H₆O₃", "SMILES_without_its_movable_protons,_and_with_its_donors_numbered": "[O-:1][C@@H](C)C([O-:2])=[O:3]"}, "about": "An equilibrium in water at 25 °C and infinite dilution, of the sort that decides what wet etches, cleans and polishes dissolve and keep in solution. A complex here has one central atom, and is given in its lowest form found, with whatever number of bound waters that has. Ions and ligands are crossed to fill series, so many of these species would really precipitate, polymerise or react further, or form too slowly to be seen, and none of that is considered.", "series": ["Exchange of hydroxide, oxide or water for C₃H₆O₃, to give M(IV) with 1 × L-lactate, at a net charge of −2", "Exchange of hydroxide, oxide or water for L, with a charge of 0, to give Ti(IV) with 1 × L, at a net charge of −2", "Exchange of hydroxide, oxide or water for C₃H₆O₃, to give Ti(IV) with n × L-lactate, at a net charge of −2", "Exchange of hydroxide, oxide or water for C₃H₆O₃, to give Ti(IV) with 1 × L-lactate, at a net charge of q"], "method": {"solvent": "There are two models of the water, both inside a continuum. The fuller one gives each solute 12 explicit outer waters, beyond any that are bound to its centre. The other has no outer waters. The continuum has no hydrogen bonds, and hydrates small or highly charged ions too weakly, so without outer waters a reaction that neutralises charge is often too favourable by many powers of ten.", "structures": "The learned potential OrbMol-v2, with a cheap continuum and corrections from DFT, searched the number of bound waters, the donors, the protons' places, the shape and the conformation. The lowest forms were then relaxed in B3LYP-D4 by PySCF, in C-PCM water with SMD's radii, with def2-SVP on H to F, def2-TZVP on heavier atoms (less the main groups' f functions), and diffuse functions on N, chalcogens and halogens. They were ranked by their free energy in ωB97M-V, the main method, less 8 kJ/mol for each bound water, which is our estimate of its gain from outer waters. The lowest was given outer waters, as were any close second and any likely form with one or two more bound waters, which may last only among outer ones. The lowest of those was then taken, by that method and the potential's vibrations, or by DFT's own where those were in doubt. It's used in every method. The model with no outer waters uses the form from which that cluster was begun, which needn't be its own lowest. Except under its clusters, a species is described below as it is with no outer waters.", "outer_waters": "The learned potential searched about 250 arrangements of the outer waters on that form, and B3LYP-D4 relaxed the whole of the likeliest cluster in which the solute keeps its protons and ligands. Its vibrations are from one-sided differences of DFT's forces, less the potential's estimate of their anharmonic error. A solute X has the chemical potential of X(H₂O)₁₂, less that of (H₂O)₁₂ at a twelfth of the liquid's concentration. One minimum so stands for the liquid's many arrangements. Bound waters may come off as it relaxes, which leaves more than 12 outer ones, and those further ones are subtracted at water's own chemical potential. The solute's conformation isn't searched again among the waters, so it may keep an inner hydrogen bond that they would really open. A free ligand, or an ion with only water's ligands, usually has the mean of two or three independent searches. Any CCSD(T) value with outer waters is ωB97M-V's, plus what CCSD(T) changes in the reaction without them, in which each proton is for this counted as H₃O⁺ less H₂O. There is none if a species has another form among the waters.", "free_energies": "All methods share the terms for nuclear motion: a rigid rotor with B3LYP-D4's unscaled harmonic vibrations, from differences of its forces, with Grimme's free-rotor entropy for modes under about 100 cm⁻¹. Small imaginary wavenumbers, which waters' nearly free turns often give, count as real. The terms include the spin's multiplicity and the symmetry number, which for a complex and its clusters is that of its donors on the nearest ideal polyhedron, halved if it's chiral and its ligand isn't. A linear complex has the whole molecule's, if that is larger. Other forms, conformers and orbital degeneracy aren't counted. Solutes are at 1 mol/L, and water is the pure liquid.", "stand_ins": "So it searched again, with a closed-shell element standing in for the centre, for the forms and outer waters of [TiO(OH)₄]²⁻, and for the forms and outer waters of [TiO(C₃H₄O₃)(OH)₂]²⁻. DFT relaxed both results with the real element, and the second was taken if it was clearly lower or a new form.", "energies": "Final energies are single points by PySCF, in the def2-TZVPD basis with density fitting, in SMD's continuum of water at 25 °C, with SMD18's radii for Br and I and at least 2 Å for each metal. Elements past Kr have def2's scalar-relativistic core potentials, and there is no other relativity, no spin–orbit coupling and no counterpoise correction. The second continuum is C-PCM, with 1.2 times the van der Waals radii (1.32 Å for H, and at least 2.4 Å for metals) and no surface tensions. The values in a vacuum are on the same structures. There most ions with two or more negative charges don't bind their last electrons, which only the basis holds in. CCSD(T) is a composite estimate of its basis limit in a vacuum, with ωB97M-V's solvation energy added: Hartree–Fock in quadruple zeta, MP2's correlation extrapolated from triple and quadruple zeta (both by PySCF), and Psi4's DLPNO-CCSD(T) less its local MP2 in triple zeta, with its normal cut-offs, but for a tight one on pairs and looser ones on triples. The bases are jun-cc-pV(n+d)Z for H, B to F and Al to Cl, cc-pwCVnZ for the d block, and aug-cc-pwCVnZ less its highest diffuse shell for the heavier p block, with core potentials from Cu on. The d block's outer cores and the heavier p block's d shells are correlated, and other cores are frozen. On 14 small reactions of ours, the local approximation was 0.014 eV (0.6% of their mean size) from canonical CCSD(T) on average, and at most 0.04 eV (3%), and bound every complex a little too weakly. The local approximation can err more for a metal's oxo ions than for other species. On seven such reactions it was within 0.04 eV of canonical CCSD(T) for four, and off by 1.0, 2.2 and 2.3 powers of ten for the rest, the last being for HMnO₄'s pKa with no outer waters, which it puts at −2.0 against the canonical −4.3 (about 50% off).", "water": "With outer waters, a water molecule's chemical potential is the step from (H₂O)₁₂ to (H₂O)₁₃, by the means of about 16 searches of each. Without them, it's that of one molecule in the continuum, at 55.34 mol/L.", "properties": "Charges, spins and Wiberg's bond orders are of ωB97M-V's orbitals in SMD, in intrinsic atomic orbitals that are built on the free atoms' Hartree–Fock orbitals. The frontier levels are that calculation's too, where the lowest empty one is often a diffuse state, and the dipole is about the centre of mass.", "tests": "Of 464 species that were searched again with twice the starts, 13 came out over 14 kJ/mol lower with outer waters, which is 2.5 powers of ten in a constant, and 13 as much higher. The largest fall was 25 kJ/mol. Of 925 searches of outer waters on ions that had several, 1 ended over 25 kJ/mol above their middle one, or the lower of two. Such a stray is left out, but wouldn't be noticed in a complex with a ligand, which nearly always has only one. In 189 reactions with no outer waters, ωB97M-V/def2-QZVPPD was 2.9 kJ/mol from the main method on average (4.2% of their free energies' mean size). In 189 reactions with no outer waters, ωB97M-V by Psi4 was 0.9 kJ/mol from the main method on average (1.3% of their free energies' mean size).", "runs": "The runs below include those on rival forms, whose warnings needn't apply to the forms that are used."}, "results": [{"model": "with 12 outer waters", "equation": "[TiO(OH)₄]²⁻ + C₃H₆O₃ ⇌ [TiO(C₃H₄O₃)(OH)₂]²⁻ + 2 H₂O", "known_error": "We found too few measured constants of this sort to check it. As a rough guide, this is the check of our binding constants. Against 553 binding constants that were measured, or follow from measured constants, ωB97M-V's values with 12 outer waters were 2.5 powers of ten off on average (50% of their mean size), with a mean error of +1.8.", "scatter": "Independent searches of one solute's outer waters scatter by about 6 kJ/mol, which here is a standard deviation of about 1.4 in the value.", "log₁₀ K of exchange": {"ωB97M-V": 11.1, "PBE0-D3(BJ)": 12.0, "r²SCAN-D4": 10.2, "CCSD(T)": 11.9}, "agreement": "The 4 methods agree in sign, and span 1.8, or 16% of ωB97M-V's value. They share the structures and the model of the water, whose errors aren't in that spread."}, {"model": "with no outer waters", "equation": "[TiO(OH)₄]²⁻ + C₃H₆O₃ ⇌ [TiO(C₃H₄O₃)(OH)₂]²⁻ + 2 H₂O", "known_error": "We found too few measured constants of this sort to check it. As a rough guide, this is the check of our binding constants. Against 553 binding constants that were measured, or follow from measured constants, ωB97M-V's values with no outer waters were 9.3 powers of ten off on average (185% of their mean size), with a mean error of +9.3.", "log₁₀ K of exchange": {"ωB97M-V": 15.3, "PBE0-D3(BJ)": 16.0, "r²SCAN-D4": 15.6, "LC-ωPBE-D3(BJ)": 16.3, "CCSD(T)": 16.1}, "agreement": "The 5 methods agree in sign, and span 1.0, or 7% of ωB97M-V's value. They share the structures and the model of the water, whose errors aren't in that spread.", "in_another_continuum": {"ωB97M-V in C-PCM": 17.5}}], "free_energy's_parts_kJ_per_mol": {"ωB97M-V energy in a vacuum": -165.9, "ωB97M-V SMD solvation": 91.9, "B3LYP-D4 nuclear motion, with spin and symmetry": -13.4, "total with no outer waters": -87.4, "ωB97M-V change to the model with outer waters": 24.2, "total with 12 outer waters": -63.2}, "species": [{"species": "[TiO(OH)₄]²⁻", "spin": "singlet", "coordination_number": 5, "shape": "distorted square pyramidal", "bonds_to_the_centre": [{"donor": "O", "B3LYP-D4_lengths_Å": [1.699], "ωB97M-V_bond_orders": [1.61]}, {"donor": "OH", "B3LYP-D4_lengths_Å": [1.986, 1.986, 1.986, 1.987], "ωB97M-V_bond_orders": [0.59, 0.59, 0.59, 0.59]}], "ωB97M-V_charges_e": {"Ti": 1.4, "OH, on average": -0.62, "O": -0.92}, "most_positive_proton": {"on": "O", "ωB97M-V_charge_e": 0.368, "B3LYP-D4_bond_length_Å": 0.968}, "ωB97M-V_levels_eV": {"highest filled": -9.568, "lowest empty": 0.931}, "ωB97M-V_dipole_D": 0.62, "ωB97M-V_SMD_solvation_energy_kJ_per_mol": -952.8, "CCSD_T1_diagnostic": 0.0246, "B3LYP-D4_zero_point_energy_kJ_per_mol": 137.0, "symmetry_number": 4, "searched": {"relaxations by the learned potential": 528, "constitutions ranked by DFT": 25, "forms that DFT began to relax": 16}, "other_forms": [{"form": "[Ti(OH)₆]²⁻", "spin": "singlet", "shape": "octahedral", "donors": {"OH": 6}, "free_energy_above_it_with_no_outer_waters_kJ_per_mol": {"ωB97M-V": 21.9, "PBE0-D3(BJ)": 25.0, "r²SCAN-D4": 15.3, "LC-ωPBE-D3(BJ)": 30.5}}, {"form": "[TiO₂(OH)₂]²⁻", "spin": "singlet", "shape": "tetrahedral", "donors": {"OH": 2, "O": 2}, "free_energy_above_it_with_no_outer_waters_kJ_per_mol": {"ωB97M-V": 20.9, "PBE0-D3(BJ)": 13.7, "r²SCAN-D4": 19.2, "LC-ωPBE-D3(BJ)": 15.7}}], "forms_compared_with_outer_waters": {"about": "Each is from its own search, and as DFT left it. Their free energies are by ωB97M-V and the learned potential's vibrations, and are unsure by about 10 kJ/mol. ", "forms": [{"form": "[TiO(OH)₄]²⁻", "spin": "singlet", "shape": "square pyramidal", "donors": {"OH": 4, "O": 1}, "free_energy_kJ_per_mol": 0}, {"form": "[Ti(OH)₆]²⁻", "spin": "singlet", "shape": "octahedral", "donors": {"OH": 6}, "free_energy_kJ_per_mol": 19}]}, "its_clusters_with_outer_waters": [{"hydrogen_bonds_given_to_the_outer_waters": 1, "hydrogen_bonds_taken_from_them": 8, "ωB97M-V_charge_on_them_e": -0.67, "B3LYP-D4_bonds_to_the_centre_Å": {"O": [1.688], "OH": [1.976, 1.983, 1.992, 2.008]}, "ωB97M-V_chemical_potential_less_that_with_no_outer_waters_kJ_per_mol": -42.1}, {"hydrogen_bonds_given_to_the_outer_waters": 4, "hydrogen_bonds_taken_from_them": 10, "ωB97M-V_charge_on_them_e": -0.76, "B3LYP-D4_bonds_to_the_centre_Å": {"O": [1.701], "OH": [1.979, 1.98, 1.982, 1.982]}, "ωB97M-V_chemical_potential_less_that_with_no_outer_waters_kJ_per_mol": -54.4}]}, {"species": "C₃H₆O₃", "spin": "singlet", "the_ligands'_movable_protons_are_on": {"alcohol O": 1, "carboxyl O": 1}, "most_positive_proton": {"on": "O", "ωB97M-V_charge_e": 0.423, "B3LYP-D4_bond_length_Å": 0.983}, "ωB97M-V_most_negative_donor's_charge_e": -0.63, "ωB97M-V_levels_eV": {"highest filled": -10.341, "lowest empty": 0.957}, "ωB97M-V_dipole_D": 5.71, "ωB97M-V_SMD_solvation_energy_kJ_per_mol": -52.0, "CCSD_T1_diagnostic": 0.0137, "B3LYP-D4_zero_point_energy_kJ_per_mol": 247.4, "symmetry_number": 1, "searched": {"relaxations by the learned potential": 132, "constitutions ranked by DFT": 1, "forms that DFT began to relax": 4}, "its_clusters_with_outer_waters": [{"hydrogen_bonds_given_to_the_outer_waters": 2, "hydrogen_bonds_taken_from_them": 3, "ωB97M-V_charge_on_them_e": 0.04, "ωB97M-V_chemical_potential_less_that_with_no_outer_waters_kJ_per_mol": 10.1}, {"hydrogen_bonds_given_to_the_outer_waters": 2, "hydrogen_bonds_taken_from_them": 3, "ωB97M-V_charge_on_them_e": 0.05, "ωB97M-V_chemical_potential_less_that_with_no_outer_waters_kJ_per_mol": 19.7}, {"hydrogen_bonds_given_to_the_outer_waters": 2, "hydrogen_bonds_taken_from_them": 3, "ωB97M-V_charge_on_them_e": 0.04, "ωB97M-V_chemical_potential_less_that_with_no_outer_waters_kJ_per_mol": 4.3}]}, {"species": "[TiO(C₃H₄O₃)(OH)₂]²⁻", "spin": "singlet", "coordination_number": 5, "shape": "distorted trigonal bipyramidal", "opposite_each_other": ["OH and carboxyl O of C₃H₄O₃"], "bonds_to_the_centre": [{"donor": "alcohol O of C₃H₄O₃", "B3LYP-D4_lengths_Å": [1.947], "ωB97M-V_bond_orders": [0.63]}, {"donor": "carboxyl O of C₃H₄O₃", "B3LYP-D4_lengths_Å": [2.163], "ωB97M-V_bond_orders": [0.33]}, {"donor": "O", "B3LYP-D4_lengths_Å": [1.69], "ωB97M-V_bond_orders": [1.67]}, {"donor": "OH", "B3LYP-D4_lengths_Å": [1.924, 1.947], "ωB97M-V_bond_orders": [0.72, 0.65]}], "ωB97M-V_charges_e": {"Ti": 1.37, "C₃H₄O₃": -1.36, "OH, on average": -0.56, "O": -0.88}, "most_positive_proton": {"on": "O", "ωB97M-V_charge_e": 0.386, "B3LYP-D4_bond_length_Å": 0.968}, "ωB97M-V_levels_eV": {"highest filled": -9.219, "lowest empty": 0.922}, "ωB97M-V_dipole_D": 5.07, "ωB97M-V_SMD_solvation_energy_kJ_per_mol": -851.3, "CCSD_T1_diagnostic": 0.0227, "B3LYP-D4_zero_point_energy_kJ_per_mol": 261.3, "symmetry_number": 1, "searched": {"relaxations by the learned potential": 352, "constitutions ranked by DFT": 59, "forms that DFT began to relax": 18}, "other_forms": [{"form": "[Ti(C₃H₄O₃)(OH)₄]²⁻", "spin": "singlet", "shape": "octahedral", "donors": {"alcohol O of C₃H₄O₃": 1, "carboxyl O of C₃H₄O₃": 1, "OH": 4}, "free_energy_above_it_with_no_outer_waters_kJ_per_mol": {"ωB97M-V": 13.1, "PBE0-D3(BJ)": 16.5, "r²SCAN-D4": 6.8, "LC-ωPBE-D3(BJ)": 21.7}}], "B3LYP-D4_harmonic_wavenumbers_cm⁻¹": "37 59 92 118 163 208 213 227 238 249 252 270 279 375 418 488 527 538 557 571 612 671 769 859 874 937 1059 1105 1146 1297 1330 1363 1403 1437 1446 1614 2980 3026 3113 3122 3820 3823", "B3LYP-D4_atoms_Å": "Ti 0.000 0.000 0.000; O -0.119 -1.710 0.924; C -0.331 -1.806 2.305; C 0.917 -2.303 3.042; C -0.764 -0.432 2.843; O -0.698 0.516 1.981; O -1.137 -0.289 4.023; H -1.165 -2.505 2.516; H 1.756 -1.603 2.894; H 1.211 -3.289 2.649; H 0.726 -2.403 4.122; O -0.054 -0.864 -1.718; O 1.545 0.673 0.129; O -1.303 1.347 -0.529; H 0.688 -0.728 -2.324; H -1.610 1.927 0.182", "forms_compared_with_outer_waters": {"about": "Each is from its own search, and as DFT left it. Their free energies are by ωB97M-V and the learned potential's vibrations, and are unsure by about 10 kJ/mol. ", "forms": [{"form": "[TiO(C₃H₄O₃)(OH)₂]²⁻", "spin": "singlet", "shape": "trigonal bipyramidal", "donors": {"alcohol O of C₃H₄O₃": 1, "carboxyl O of C₃H₄O₃": 1, "OH": 2, "O": 1}, "free_energy_kJ_per_mol": 0}, {"form": "[Ti(C₃H₄O₃)(OH)₄]²⁻", "spin": "singlet", "shape": "octahedral", "donors": {"alcohol O of C₃H₄O₃": 1, "carboxyl O of C₃H₄O₃": 1, "OH": 4}, "free_energy_kJ_per_mol": 10}]}, "its_clusters_with_outer_waters": [{"hydrogen_bonds_given_to_the_outer_waters": 1, "hydrogen_bonds_taken_from_them": 8, "ωB97M-V_charge_on_them_e": -0.6, "B3LYP-D4_bonds_to_the_centre_Å": {"alcohol O of C₃H₄O₃": [1.948], "carboxyl O of C₃H₄O₃": [2.147], "O": [1.697], "OH": [1.893, 1.962]}, "ωB97M-V_chemical_potential_less_that_with_no_outer_waters_kJ_per_mol": -30.8}], "the_first_cluster's_B3LYP-D4_atoms_Å": "Ti 0.000 0.000 0.000; O 0.377 -1.861 0.436; C 0.133 -2.403 1.709; C 1.435 -2.667 2.470; C -0.762 -1.425 2.476; O -0.957 -0.305 1.898; O -1.243 -1.730 3.592; H -0.427 -3.352 1.614; H 1.990 -1.728 2.618; H 2.064 -3.358 1.890; H 1.233 -3.120 3.452; O 0.293 -0.285 -1.848; O 1.285 0.988 0.501; O -1.607 1.064 -0.366; H 1.097 0.023 -2.313; H -2.146 1.321 0.396; O 3.757 -0.262 0.254; H 2.880 0.176 0.354; H 3.641 -0.875 -0.501; O -1.959 1.700 -4.125; H -2.381 0.998 -3.583; H -1.456 2.223 -3.461; O 1.194 -3.457 -1.513; H 0.509 -3.269 -2.185; H 0.898 -2.901 -0.736; O -3.022 -0.246 -2.338; H -2.458 -1.011 -2.569; H -2.547 0.194 -1.587; O -0.707 3.047 -1.991; H 0.272 2.946 -1.916; H -1.071 2.374 -1.355; O -1.143 -4.277 4.604; H -2.042 -4.423 4.932; H -1.163 -3.365 4.222; O -1.546 5.564 -1.322; H -1.242 4.656 -1.575; H -1.931 5.928 -2.133; O 2.707 0.397 -3.180; H 3.048 -0.473 -2.855; H 2.599 0.300 -4.138; O -0.985 -2.241 -3.033; H -0.461 -1.475 -2.647; H -0.884 -2.164 -3.993; O 3.399 -1.961 -2.004; H 2.609 -2.557 -1.880; H 4.126 -2.533 -2.292; O 2.027 2.633 -1.561; H 1.806 2.096 -0.758; H 2.332 1.956 -2.198; O -2.661 0.203 4.927; H -2.152 -0.494 4.444; H -2.881 -0.200 5.780"}], "run_times": ["a search by a learned potential (OrbMol-v2, with a cheap continuum), with single points by B3LYP-D4 in C-PCM water in PySCF, 3 runs (3 to 13 atoms): 18 to 83 s each on 8 vCPUs (AMD EPYC).", "relaxation of the likeliest forms by B3LYP-D4 in C-PCM water, in PySCF, 7 runs (13 to 22 atoms): 86 to 666 s each on 8 vCPUs (AMD EPYC).", "a search by a learned potential (OrbMol-v2, with a cheap continuum), with single points and forces by B3LYP-D4 in C-PCM water in PySCF, 2 runs (16 to 25 atoms): 226 to 958 s each on 8 vCPUs (AMD EPYC).", "a search by a learned potential (OrbMol-v2, with a cheap continuum and a closed-shell stand-in for the centre), with single points by B3LYP-D4 in C-PCM water in PySCF (13 atoms): 100 s on 8 vCPUs (Intel Xeon).", "a search by a learned potential (OrbMol-v2, with a cheap continuum and a closed-shell stand-in for the centre), with single points and forces by B3LYP-D4 in C-PCM water in PySCF, 2 runs (16 to 25 atoms): 218 to 826 s each on 8 vCPUs (AMD EPYC).", "relaxation of the likeliest forms by B3LYP-D4 in C-PCM water, in PySCF, 2 runs (3 to 12 atoms): 17 to 184 s each on 4 vCPUs (AMD EPYC).", "vibrations by B3LYP-D4 in C-PCM water, in PySCF, 4 runs (3 to 12 atoms): 5 to 198 s each on 4 vCPUs (AMD EPYC).", "def2-TZVPD single points in PySCF, in four functionals in SMD water, and in ωB97M-V also in C-PCM and a vacuum, 16 runs (3 to 19 atoms): 11 to 821 s each on 4 vCPUs (AMD EPYC, Intel Xeon).", "vibrations by B3LYP-D4 in C-PCM water, in PySCF, 4 runs (13 to 19 atoms): 153 to 454 s each on 16 vCPUs (AMD EPYC).", "a search for forms with more bound waters by a learned potential (OrbMol-v2, with a cheap continuum), with single points by B3LYP-D4 in C-PCM water in PySCF, 2 runs (16 to 22 atoms): 36 to 71 s each on 8 vCPUs (AMD EPYC, Intel Xeon).", "a search of outer waters by a learned potential (OrbMol-v2, with a cheap continuum), 9 runs (46 to 55 atoms): 484 to 1,239 s each on 32 vCPUs (AMD EPYC, Intel Xeon).", "relaxation with outer waters by B3LYP-D4 in C-PCM water, in PySCF, 15 runs (46 to 55 atoms): 517 to 1,557 s each on 16 vCPUs (AMD EPYC, Intel Xeon).", "a search of outer waters by a learned potential (OrbMol-v2, with a cheap continuum), with a closed-shell stand-in for the centre, 6 runs (46 to 55 atoms): 797 to 1,320 s each on 32 vCPUs (AMD EPYC, Intel Xeon).", "def2-TZVPD single points in PySCF, in three functionals in SMD water, 7 runs (46 to 49 atoms): 683 to 1,039 s each on 16 vCPUs (AMD EPYC).", "vibrations with outer waters by B3LYP-D4 in C-PCM water, in PySCF, 9 runs (46 to 52 atoms): 971 to 2,454 s each on 32 vCPUs (AMD EPYC, Intel Xeon).", "def2-TZVPD single points in PySCF, in three functionals in SMD water, 2 runs (52 to 55 atoms): 647 to 973 s each on 32 vCPUs (AMD EPYC)."]}